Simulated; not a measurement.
{"formula": "Mg2Ag4Ga5", "space_group": "Immm", "property": "orbital make-up of the electronic states", "method": {"name": "r²SCAN, with Löwdin's projections of the states", "program": "our DFT code", "known_error": "In our tests on 61 crystals, our DFT code and VASP agreed within 0.05 eV on a centre and 1 point on a share nine times in ten, but another choice of orbitals often changes a share by 10 to 60% of itself, and typically moves a centre by 0.1 eV, or by 0.3 for an early metal's d and 0.7 for a metal's p."}, "notes": ["Our DFT code projects the states on free atoms' orbitals, made orthogonal by Löwdin's method, and our own script averages over energy, so counts and shares are approximate.", "A shell's centre is the mean energy of the middle 80% of its filled states, over all its element's atoms, and its marks are the means around their 10% and 90% points. Its count includes its share of the bonds, so a formally empty shell has one too.", "Energies are from the Fermi level, and states are counted down to −12 eV, or −17 for Ga 4s and Ga 4p. A shell may have gaps between its marks, so its centre is a mean and needn't be a level. Weight in a distant band can pull a mark far out, and the centre too.", "Densities of states are of both spins, and are converged to about 5%, except beside narrow peaks and in dips. Those at the Fermi level are averaged over about 0.1 eV, so beside a steep edge they take in its tail.", "The rest of the states lies in shells that aren't named, such as most elements' outer s, or in no orbital, as between the atoms. Most metals' empty p shells aren't projected on, so their neighbours' counts and shares take in part of that weight."], "values": {"filled_shells": {"Ag 4d": {"electrons_per_atom": 9.8, "centre_eV": -5.61, "lower_mark_eV": -6.5, "upper_mark_eV": -4.4}, "Ga 4s": {"electrons_per_atom": 1.3, "centre_eV": -6.45, "lower_mark_eV": -9.8, "upper_mark_eV": -1.7}, "Ga 4p": {"electrons_per_atom": 2.5, "centre_eV": -3.56, "lower_mark_eV": -7.9, "upper_mark_eV": -0.6}}, "states_at_the_fermi_level_per_eV_per_atom": 0.33, "mean_states_per_eV_per_atom_in_ranges_from_the_fermi_level": {"−1.5 to 0 eV": 0.32, "−0.3 to 0 eV": 0.31, "0 to 0.3 eV": 0.26, "0 to 1.5 eV": 0.27}, "shares_at_the_fermi_level_percent": {"Ga 4p": 60, "Ga 4s": 13, "Ag 4d": 7, "the rest": 20}, "states_at_the_fermi_level_per_eV_per_atom_of_its_element": {"Ag 4d": 0.061, "Ga 4s": 0.094, "Ga 4p": 0.44}}, "structure": {"cell": {"a": 5.181, "b": 8.553, "c": 8.969}, "sites": [["Mg", "4i", 0, 0, 0.195], ["Ag", "8l", 0, 0.3248, 0.2635], ["Ga", "2b", 0, 0.5, 0.5], ["Ga", "8n", 0.2532, 0.3403, 0]], "relaxed_in": "r²SCAN", "starting_structure": "a calculated one from the Alexandria database"}, "ground_state": {"method": "r²SCAN", "program": "our DFT code", "energy_above_hull_meV_per_atom": 53, "magnetic_order": "none"}, "notes_on_the_results": {"notes": ["Within 1.5 eV of the Fermi level the density of states, per eV and atom and averaged over about 0.1 eV, is highest (0.40) at −1.10 eV. Within 1.5 eV of the Fermi level it is lowest (0.21) at +0.45 eV."]}, "run_times": {"this_property": ["Our DFT code, r²SCAN single point with density of states (11 atoms, 8×8×8 k-mesh, 15×15×15 k-mesh for the density of states): 48 s on 16 vCPUs (AMD EPYC)."]}}